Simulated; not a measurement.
{"material": "amorphous Ni₄₈Zr₂₇P₂₅", "family": "amorphous metals", "design": {"base": "Ni", "second": "P", "second_percent": 25, "third": "Zr", "third_percent": 27, "fourth": null, "fourth_percent": 0}, "nominal_atomic_percent": {"Ni": 48.0, "P": 25.0, "Zr": 27.0}, "method": "One cell of this glass, which learned potentials quenched from the melt and DFT then relaxed. One cell's values scatter about the glass's. So fast a quench leaves more disorder than a real glass has, and the composition may really crystallise or unmix. VASP then calculated the cells in r²SCAN at one k-point, without spin. A cell counts as relaxed if no force is over 0.15 eV/Å. For the moduli, our DFT code relaxed the atoms of this cell further, to a tolerance of 0.01 eV/Å, in r²SCAN at one k-point, at VASP's volume and with spin treated as in VASP. No atom moved by more than 0.10 Å. Our DFT code then relaxed the atoms again under each of six strains, at ±1%. A cell gives no moduli if an atom then moves by over 0.15 Å. One k-point is coarse for a metal, so a finer mesh could move the moduli either way. The moduli are Voigt's averages, an upper bound. Neighbours are counted within the mean of their solid-angle shells (but within 0.4 Å of the sum of their covalent radii for a pair of B or P with B, Si, P or Ge), and their means are over the atoms. The mean bond length averages each kind of bond's median. The formation energy is from the elements' crystals and molecules, whose runs had their own cutoff and k-meshes, with no correction.", "check_against_measurements": {"summary": "Against measurements on amorphous metals, this method's mean error, and its root-mean-square error in a change, were: density 3% high and 9% (31 cases); Young's modulus 9% low and 17% (58 cases, and 2 with no value). Over amorphous materials of all sorts, they were 1% high and 2% for 50 bond lengths, and 1% high and 13% for 53 coordination numbers. No formation energy or thermal conductivity was compared. Magnetisations were compared almost only for alloys rich in Fe, Co and Ni. The spins start parallel, so a dilute alloy can keep a moment here and really be no ferromagnet, as Co₄₅Y₅₅ did, with 0.12 T. Moduli for which DFT relaxed the atoms under strain, as here, weren't compared with measurements. In those that were, a learned potential proposed how the atoms shift, which relaxes them less fully, and so gives stiffer values. So this record's method is probably further below measured moduli, on average, than that comparison shows.", "properties": {"density": {"bar": "missed, with an error in a change of 9%, against a bar of 5.5% and 80% for predicting no change", "least_change_taken_as_resolved": "10%"}, "Young's modulus": {"bar": "unchecked", "least_change_taken_as_resolved": "22%"}}}, "atoms_in_the_cell": {"Ni": 46, "P": 24, "Zr": 26}, "density_g_per_cm3": 7.154, "youngs_modulus_gpa": 133.696, "mean_coordination": 11.25, "mean_bond_length_angstrom": 2.675, "formation_energy_ev_per_atom": -0.767, "bulk_modulus_gpa": 164.987, "shear_modulus_gpa": 48.975, "failures": [], "structure_from_the_learned_potential": {"cubic_cell_side_angstrom": 11.066, "positions_angstrom": {"Ni": [[6.556, 6.309, 9.089], [0.599, 1.474, 7.761], [9.738, 4.092, 7.883], [9.247, 1.091, 4.68], [1.033, 8.99, 7.829], [5.861, 8.079, 4.308], [5.684, 1.027, 2.721], [6.054, 3.215, 1.626], [0.256, 8.672, 3.712], [4.05, 4.831, 2.504], [6.834, 3.835, 10.039], [4.304, 1.32, 5.959], [6.985, 1.488, 6.058], [0.63, 7.604, 5.86], [10.825, 10.607, 8.966], [8.326, 3.729, 2.757], [4.315, 9.853, 5.406], [3.35, 6.264, 6.669], [1.84, 5.347, 10.092], [1.123, 8.84, 10.276], [0.057, 11.02, 0.398], [8.304, 6.208, 7.134], [5.504, 10.489, 9.022], [2.643, 4.64, 4.505], [4.694, 2.968, 10.555], [2.027, 0.111, 10.241], [2.93, 7.677, 8.885], [9.817, 8.408, 9.683], [10.27, 3.662, 0.728], [7.905, 2.353, 8.197], [7.668, 8.472, 6.074], [4.8, 5.755, 4.755], [6.762, 5.77, 3.201], [7.795, 8.966, 2.533], [1.976, 9.628, 5.06], [5.792, 5.195, 6.876], [10.634, 2.591, 3.06], [1.364, 4.161, 7.8], [9.777, 8.353, 7.15], [0.176, 6.693, 0.09], [1.951, 0.896, 5.598], [3.739, 3.906, 6.524], [2.368, 2.455, 3.704], [9.856, 5.798, 1.999], [10.305, 5.518, 5.922], [3.885, 9.538, 10.661]], "P": [[4.794, 6.941, 2.712], [0.671, 6.983, 2.339], [9.511, 1.733, 6.88], [1.385, 5.496, 5.995], [10.997, 4.354, 9.744], [3.681, 0.604, 3.968], [10.049, 4.623, 3.849], [4.869, 7.606, 10.018], [9.13, 10.543, 10.515], [7.363, 2.022, 3.833], [2.597, 2.269, 7.265], [6.486, 10.442, 1.63], [2.826, 8.368, 6.684], [3.373, 4.44, 0.425], [9.517, 10.042, 3.643], [6.86, 6.416, 5.376], [7.446, 4.471, 8.131], [7.977, 6.95, 1.647], [2.053, 9.792, 0.979], [8.041, 7.932, 8.46], [8.113, 3.252, 0.611], [0.596, 1.942, 1.174], [4.136, 0.799, 10.093], [5.656, 10.866, 6.902]], "Zr": [[6.756, 1.119, 10.685], [9.197, 7.27, 4.327], [8.14, 3.904, 5.578], [10.132, 8.737, 1.256], [2.906, 7.159, 0.688], [4.22, 9.566, 2.545], [0.975, 0.13, 3.104], [1.33, 4.461, 2.186], [6.916, 10.428, 4.553], [5.879, 5.623, 0.614], [4.102, 5.209, 8.94], [5.439, 8.118, 7.323], [7.082, 8.787, 10.769], [10.778, 10.431, 6.078], [8.873, 5.802, 10.365], [2.943, 10.755, 7.898], [0.323, 6.625, 8.363], [3.485, 1.766, 1.492], [8.091, 10.593, 8.007], [5.057, 3.194, 4.272], [8.878, 0.887, 1.862], [9.863, 1.926, 9.793], [2.031, 2.654, 9.914], [2.591, 7.205, 4.127], [0.412, 2.994, 5.494], [5.333, 2.353, 8.064]]}}, "structure_relaxed_by_dft": {"cubic_cell_side_angstrom": 11.052, "positions_angstrom": {"Ni": [[6.522, 6.233, 9.14], [0.545, 1.519, 7.588], [9.611, 4.035, 7.767], [9.195, 1.145, 4.535], [1.091, 9.223, 8.07], [6.032, 7.938, 4.193], [5.496, 0.939, 2.986], [6.191, 2.846, 1.504], [0.259, 8.738, 3.815], [3.882, 4.783, 2.558], [6.828, 3.773, 10.077], [4.695, 0.741, 5.47], [7.042, 1.415, 6.029], [0.833, 7.715, 6.008], [10.978, 10.801, 9.157], [8.291, 3.661, 2.722], [4.46, 9.365, 5.485], [3.17, 6.486, 6.854], [1.692, 5.035, 10.385], [1.095, 8.751, 10.511], [0.411, 0.102, 0.429], [8.131, 6.136, 7.142], [5.395, 10.255, 8.967], [2.466, 4.556, 4.524], [4.642, 2.922, 10.49], [2.392, 10.6, 9.975], [3.19, 8.205, 8.931], [9.921, 8.441, 9.64], [10.462, 3.83, 0.519], [7.815, 2.272, 8.18], [7.675, 8.452, 6.127], [4.707, 5.746, 4.795], [6.963, 5.792, 3.192], [7.733, 9.063, 2.448], [2.162, 9.796, 4.888], [5.699, 5.123, 6.908], [10.537, 2.701, 2.949], [1.293, 4.155, 7.86], [9.857, 8.159, 7.131], [0.168, 6.614, 0.257], [2.067, 1.174, 5.473], [3.533, 4.191, 6.633], [2.088, 2.51, 3.276], [9.657, 5.811, 2.065], [10.268, 5.674, 6.012], [4.532, 10.042, 0.17]], "P": [[4.75, 6.843, 2.76], [0.507, 7.069, 2.449], [9.401, 1.658, 6.761], [1.35, 5.499, 6.095], [10.922, 4.349, 9.49], [3.356, 0.74, 3.822], [9.911, 4.681, 3.895], [4.942, 7.579, 10.084], [9.192, 10.581, 10.537], [7.169, 2.085, 3.821], [2.528, 2.426, 7.187], [6.249, 10.474, 1.579], [2.759, 8.547, 6.7], [3.39, 4.354, 0.474], [9.486, 10.064, 3.62], [6.817, 6.308, 5.374], [7.355, 4.377, 8.142], [7.923, 7.06, 1.557], [2.264, 9.807, 1.028], [8.135, 7.848, 8.469], [8.263, 3.261, 0.573], [0.772, 2.092, 1.278], [4.157, 0.844, 9.827], [5.807, 10.63, 6.906]], "Zr": [[6.729, 1.078, 10.491], [9.127, 7.352, 4.37], [8.029, 3.89, 5.539], [10.104, 8.827, 1.253], [2.949, 7.188, 0.687], [4.097, 9.499, 2.827], [0.793, 0.156, 3.092], [1.236, 4.654, 2.167], [6.981, 10.346, 4.545], [5.863, 5.506, 0.705], [3.989, 5.259, 9.034], [5.5, 7.927, 7.339], [7.149, 8.765, 10.705], [10.776, 10.41, 6.095], [8.924, 5.842, 10.302], [3.055, 10.946, 7.544], [0.776, 6.766, 8.557], [3.515, 1.485, 1.315], [8.183, 10.493, 8.039], [4.736, 3.126, 4.464], [8.647, 0.816, 1.827], [9.766, 1.966, 9.699], [1.897, 2.36, 9.872], [2.496, 7.111, 4.146], [0.289, 3.061, 5.414], [5.204, 2.373, 7.776]]}}, "run_times": ["tight r²SCAN relaxation in our DFT code, 6 runs (96 to 104 atoms): 24 to 50 s each on 16 vCPUs (AMD EPYC).", "r²SCAN relaxations in our DFT code at a strain of each sign, 21 runs (96 to 104 atoms): 43 to 140 s each on 16 vCPUs (AMD EPYC, Intel Xeon)."]}